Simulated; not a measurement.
{"formula": "Ba2Au4SnSb3", "space_group": "P-4m2", "property": "Mössbauer parameters", "of": {"nucleus": "197Au"}, "method": {"name": "r²SCAN+rVV10", "program": "dft", "known_error": "Those of linear gold(I) were 11 to 38% too small, and those of square-planar gold(III) up to 1.9 mm/s off, most of all where the measured one is near zero."}, "notes": ["Spin–orbit coupling is left out, which can move the gradients at and beside Au, Sn and Sb. In our tests it moved some heavy elements' by next to nothing, and Bi's in Bi₂Se₃ by over half.", "The line was fitted to shifts from −1.47 to +2.45 mm/s, so one outside that range may be further off."], "caution": "Some of these results are doubtful; see the notes after them.", "values": {"sites": {"Au1": {"isomer_shift_mm_per_s": null, "quadrupole_splitting_mm_per_s": -0.68, "Vzz_1e21_V_per_m2": -6.4, "asymmetry": 0, "Vzz_axis": "along c"}, "Au2": {"isomer_shift_mm_per_s": null, "quadrupole_splitting_mm_per_s": -0.57, "Vzz_1e21_V_per_m2": -5.38, "asymmetry": 0, "Vzz_axis": "along c"}, "Au3": {"isomer_shift_mm_per_s": null, "quadrupole_splitting_mm_per_s": -0.67, "Vzz_1e21_V_per_m2": -6.29, "asymmetry": 0.09, "Vzz_axis": "along c (towards a neighbouring Sb)"}}}, "structure": {"cell": {"a": 4.869, "c": 11.051}, "sites": [["Ba", "2g", 0, 0.5, 0.2389], ["Au", "1a", 0, 0, 0], ["Au", "1b", 0.5, 0.5, 0], ["Au", "2g", 0, 0.5, 0.6282], ["Sn", "1c", 0.5, 0.5, 0.5], ["Sb", "1d", 0, 0, 0.5], ["Sb", "2g", 0, 0.5, 0.8733]], "relaxed_in": "r²SCAN+rVV10", "starting_structure": "a calculated one from the Alexandria database"}, "ground_state": {"method": "r²SCAN+rVV10", "program": "dft", "energy_above_hull_meV_per_atom": 7, "magnetic_order": "none"}, "notes_on_the_results": {"notes": ["The parameters are for atoms at rest. Velocities are for the γ ray of 77.3 keV. The splitting has the sign of eQVzz, for the ground level's tabulated quadrupole moment Q of +547 mb (Stone, IAEA, INDC(NDS)-0833, 2021). A site's number counts its element's sites in the structure's order.", "At Au1 the isomer shift comes out as +1.89 mm/s.", "At Au2 the isomer shift comes out as +2.01 mm/s.", "At Au2, a coarser mesh of k-points changes the quadrupole splitting by 0.04 mm/s.", "At Au3 the isomer shift comes out as +2.70 mm/s.", "By Löwdin's projections in the DFT code, Au1's d orbitals hold 9.70 electrons, and dxy + dx²−y² − (dxz + dyz)/2 − dz² is +0.01, with z along the axis of Vzz; Au2's d orbitals hold 9.69 electrons, and dxy + dx²−y² − (dxz + dyz)/2 − dz² is +0.01, with z along the axis of Vzz; Au3's d orbitals hold 9.63 electrons, and dxy + dx²−y² − (dxz + dyz)/2 − dz² is −0.01, with z along the axis of Vzz. These counts move charge from anions to cations, so they compare only between sites with like neighbours, and to about 0.03 electron. A positive imbalance makes Vzz more positive, but uneven p orbitals, which aren't counted, often outweigh it.", "The isomer shift is against a source in Pt, from the density at the nucleus by a straight line that is fitted to the measured shifts of 12 sites. It misses those by nearly a fifth of their range, so the shift isn't given as a value."]}, "run_times": {"this_property": ["r²SCAN+rVV10 single point with electric field gradients (10 atoms, 1,440 k-points): 3.0 min on 4 vCPUs (Intel Xeon).", "r²SCAN+rVV10 single point with electric field gradients on a coarser k-mesh as a check (10 atoms, 726 k-points): 54 s on 4 vCPUs (Intel Xeon).", "r²SCAN+rVV10 single point (10 atoms, 384 k-points): 46 s on 4 vCPUs (AMD EPYC).", "Together these used 19 vCPU-minutes."]}}